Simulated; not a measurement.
{"formula": "Ca3AuIn3Sn2", "space_group": "P-62m", "property": "relaxed structure and formation energy", "method": {"name": "r²SCAN", "program": "dft", "known_error": "On alloys and other crystals with few anions or none in our tests, it missed measured formation enthalpies by 0.05 eV per atom and volumes by 1.5% on average. Its competing phases and elements may have used any of our builds. Put on one zero, their energies agreed within 0.13 meV per atom in nine of ten, but about one magnetic run in fifty ended in another state."}, "notes": ["The values with spin–orbit coupling rest on a further run, with no atom moved. All the others leave it out.", "The hull is built from a list of measured and predicted phases of these elements, in the same method. Most of those were relaxed by a learned potential and then loosely by DFT, which in a few left the potential's cell as it was.", "In our tests the cohesive energies of 22 transition metals missed by 0.4 eV per atom on average, and a compound carries its elements' errors in proportion.", "The states at the Fermi level are averaged over about 0.1 eV.", "The formation energy is relative to fcc Ca, fcc Au, tetragonal In and grey Sn.", "Our list of phases has no other structure of this formula, so none was compared.", "r²SCAN puts grey tin, the reference for Sn, about 0.1 eV per atom too far below white tin, the metal (against the real difference in Mehl et al., arXiv:2010.07168). So a metal's formation energy can be about 0.1 eV too high for each Sn atom, as our fit to measured intermetallics also finds, with a wide scatter. That changes its energy above the hull only where elemental Sn is a competing phase."], "structure": {"cell": {"a": 7.665, "c": 4.587}, "sites": [["Ca", "3f", 0.4062, 0, 0], ["Au", "1a", 0, 0, 0], ["In", "3g", 0.761, 0, 0.5], ["Sn", "2d", "1/3", "2/3", 0.5]], "relaxed_in": "r²SCAN", "before_relaxation": {"source": "a guess, made by putting other elements into a known structure and scaling its cell", "space_group": "P-62m", "cell": {"a": 7.599, "c": 4.816}, "sites": [["Ca", "3f", 0.4285, 0, 0], ["Au", "1a", 0, 0, 0], ["In", "3g", 0.7614, 0, 0.5], ["Sn", "2d", "1/3", "2/3", 0.5]]}}, "values": {"formation_energy_eV_per_atom": -0.666, "energy_above_hull_meV_per_atom": 0, "cohesive_energy_eV_per_atom": 3.27, "band_gap_eV": 0.0, "states_at_fermi_level_per_eV_per_atom": 0.19, "unenhanced_sommerfeld_coefficient_mJ_per_K2_per_mol_of_atoms": 0.46, "density_g_per_cm3": 6.4, "volume_Å3_per_atom": 25.94, "magnetic_order": "none", "formation_energy_with_spin_orbit_eV_per_atom": -0.674, "band_gap_with_spin_orbit_eV": 0.0, "states_at_fermi_level_with_spin_orbit_per_eV_per_atom": 0.19, "dimensions_of_bonding": 3, "is_polar": false, "nearest_neighbours_Å": {"Au–In": 2.94, "In–Sn": 2.98, "Ca–Au": 3.11}, "neighbours": {"Ca": "1 Au at 3.11 Å, 4 Sn at 3.27 Å and 6 In (4 at 3.55 and 2 at 3.56 Å)", "Au": "6 In at 2.94 Å and 3 Ca at 3.11 Å", "In": "2 Au at 2.94 Å, 2 Sn at 2.98 Å, 2 In at 3.17 Å and 6 Ca (4 at 3.55 and 2 at 3.56 Å)", "Sn": "3 In at 2.98 Å and 6 Ca at 3.27 Å"}, "lowest_mixture_of_other_formulas": [{"formula": "CaIn2", "space_group": "P6_3/mmc", "share_of_atoms": 0.5, "formation_energy_eV_per_atom": -0.594, "structure_is_from": "the Materials Project"}, {"formula": "CaAuSn", "space_group": "Pnma", "share_of_atoms": 0.333, "formation_energy_eV_per_atom": -0.802, "structure_is_from": "the Materials Project"}, {"formula": "CaSn2", "space_group": "R-3m", "share_of_atoms": 0.167, "formation_energy_eV_per_atom": -0.548, "structure_is_by_analogy": true}], "energy_above_that_mixture_meV_per_atom": -11}, "notes_on_the_results": {"notes": ["DFT reaches this structure both by itself and after a learned potential has taken the relaxation's first steps. No distortion of lower symmetry was looked for, except any that an order of spins or orbitals brings, so the crystal may be unstable against one.", "No moments survive from a start with parallel spins.", "Its electrons could fill whole bands, but these overlap the next by at least 1.12 eV."]}, "run_times": {"relaxation_and_ground_state": ["The learned potential PET-MAD, first guess at the structure, which DFT may not use (9 atoms): 13 s on 4 vCPUs (AMD EPYC).", "r²SCAN single point, 5 runs (9 atoms): from 11 s (45 k-points, spin-polarised) to 25 s (539 k-points) on 4 vCPUs (AMD EPYC), summing to 78 s.", "r²SCAN relaxation, 2 runs (9 atoms): 16 s (96 k-points, 4 steps) and 21 s (200 k-points, 3 steps) on 4 vCPUs (AMD EPYC).", "r²SCAN relaxation (9 atoms, 539 k-points, 4 steps): 13 s on 16 vCPUs (AMD EPYC).", "r²SCAN single point with band energies (9 atoms, 225 k-points, bands at 108 k-points): 12 s on 16 vCPUs (AMD EPYC).", "r²SCAN single point with density of states (9 atoms, 112 k-points, 896-point k-mesh for the density of states): 24 s on 4 vCPUs (AMD EPYC).", "r²SCAN+SOC single point with density of states (9 atoms, 112 k-points, 896-point k-mesh for the density of states): 34 s on 16 vCPUs (AMD EPYC).", "Together these used 26 vCPU-minutes."]}}